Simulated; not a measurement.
{"formula": "Sr6HfO8", "space_group": "Fm-3m", "property": "band gap", "method": {"name": "HSE06, without phonons or spin–orbit coupling, but for the values that name the coupling", "program": "dft"}, "notes": ["The change that spin–orbit coupling makes to the gap is from HSE06 made self-consistent with it."], "structure": {"cell": {"a": 10.133}, "sites": [["Sr", "24d", 0, 0.25, 0.25], ["Hf", "4a", 0, 0, 0], ["O", "8c", 0.25, 0.25, 0.25], ["O", "24e", 0.2098, 0, 0]], "relaxed_in": "r²SCAN", "starting_structure": "a calculated one, made by putting other elements into a structure from the Materials Project or the Crystallography Open Database and relaxing it with the learned potential PET-OMat"}, "values": {"band_gap_eV": 5.12, "gap_type": "direct", "valence_top_at": "Γ", "conduction_bottom_at": "Γ", "least_direct_gap_eV": 5.12, "band_gap_with_spin_orbit_eV": 5.08, "least_direct_gap_with_spin_orbit_eV": 5.08}, "ground_state": {"method": "r²SCAN", "program": "dft", "energy_above_hull_meV_per_atom": 24, "band_gap_eV": 4.14, "band_gap_with_spin_orbit_eV": 4.11, "magnetic_order": "none"}, "notes_on_the_results": {"on_the_method": {"known_error": "In our tests on crystals other than halides to which it gave 4 to 6 eV, HSE06 missed 14 measured band gaps by 0.4 eV on average, nearly always too narrow, and 28 edges of absorption by as much, either way."}}, "run_times": {"this_property": ["HSE06 single point with band energies (15 atoms, 3×3×3 k-mesh, bands at 1 k-point): 13 s on 16 vCPUs (AMD EPYC).", "HSE06 single point (15 atoms, 16 k-points): 15 s on 16 vCPUs (AMD EPYC).", "HSE06+SOC single point (15 atoms, 16 k-points): 81 s on 16 vCPUs (AMD EPYC).", "Together these used 29 vCPU-minutes."]}}